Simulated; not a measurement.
{"material": "rutile TiO₂ with 2 Er for Ti and 1 O vacancy in 12 formula units, in the lowest arrangement found, stress-free", "wanted": "its permittivity, soft modes and gap, as a capacitor's dielectric", "series": ["rutile TiO₂ with 2 M for Ti and 1 O vacancy in 12 formula units, in the lowest arrangement found, stress-free: M changes", "rutile TiO₂ with n times 2 Er for Ti and 1 O vacancy, in the lowest arrangement found, stress-free: the share changes"], "method": "Plane-wave PAW DFT in VASP 6.6.1 (a patched build, r10 and r13), at 0 K and without spin, in a neutral periodic cell, Ti₁₀Er₂O₂₃. It has a cutoff of 600 eV, mostly the GW potentials, a correction for Pulay stress, and 8 k-points, moved a quarter of a step off Γ. The 4f shell of Er is held in the core. The learned potential PET-MAD relaxed all 38 distinct arrangements of the added and missing atoms. It then searched for distortions from 212 shaken starts, and PBEsol relaxed its lowest 6 minima and went on from the lowest. The arrangements had two searches, of which the second and longer favoured symmetric ones, and replaced the first only if PBEsol put it 3 meV per formula unit lower. As the cell repeats, its added Er atoms form endless sheets of sites under 4.7 Å apart. Each functional relaxed the atoms and the lattice itself, and went on downhill wherever a vibration at Γ was unstable, alone or with a strain, whose stiffness was taken from the learned potential. So only distortions with this cell's period were tried. Since the functionals then had different forms of the rutile cell, r²SCAN+rVV10, PBEsol and the LDA each relaxed another functional's form too. That gave no minimum of this phase over 0.5 meV per formula unit below the one that each functional already had, which may be such a form itself. Force constants are by central differences: along all 102 directions in PBEsol, and along the soft and polar ones (15 in r²SCAN+rVV10 and 30 in the LDA) in the others, with PBEsol's between the rest. Optical permittivities and Born charges are by perturbation theory, which VASP doesn't have for meta-GGAs. So each permittivity that is labelled r²SCAN+rVV10 has that functional's structure and forces, but PBEsol's optical part and Born charges on that structure. For fields of 1 MV/cm, the atoms are relaxed at fixed strain under the field's forces on their zero-field Born charges, with the symmetry that the field leaves. Gaps are on a finer mesh through Γ. A hybrid's is for the r²SCAN+rVV10 structure, as PBEsol's gap there plus the hybrid's change from it on a coarse mesh. The dielectric-dependent hybrid is PBE0 with its share of exact exchange set to 1 over PBEsol's mean optical permittivity there.", "definitions": "Permittivities are relative and at fixed strain, for one domain with classical ions at 0 K, and have no part from moving walls, hopping defects or carriers. a, b and c are the conventional axes of the ideal rutile structure, as this cell deforms them. Where it shears them, values along a, b and c are along the three perpendicular directions that lie nearest to them. A mean is a third of the trace. A numerical range is for every force constant being 0.1 eV/Å² stiffer or softer, and a permittivity is given as over a value where a direction that carries a dipole is too flat to resolve. The permittivity between two fields is the change in electric displacement over the change in field, each applied to the relaxed cell. An axis's soft mode is the lowest transverse vibration that gives at least a tenth of the ions' permittivity along it, or else the one that gives most. Where several give about a tenth, a slight change in the forces can change which that is. A negative frequency is an imaginary one. A polar distortion is one that allows a polarisation which the ions on their ideal sites wouldn't, and may be only a dopant's off-centring. Shifts are from the nearest ideal sites, less the anions' mean shift. Their polarisation has no part from the electrons, and includes that of the atoms that move around a dopant or vacancy, which isn't ferroelectricity. Space groups hold within 0.012 Å, and coordinations are Hoppe's effective ones. A cell's framework is the bonds of the cations on Ti's sites, up to 1.3 times each one's mean length. The cell counts as its phase while it keeps most of the ideal framework's bonds, gains few others, and keeps roughly its shape, so it may be tilted, distorted, or rebuilt around a dopant.", "known_errors": ["Against measurements, where the first method is judged by marks that were set beforehand. In these checks alone, a cell with any polar distortion counts as having a 1/ε of 0, since none of the measured crystals is ferroelectric.", "1/ε of rutile, anatase, SnO₂ and GeO₂ at room temperature, in r²SCAN+rVV10, PBEsol and the LDA: 7 values are off by a mean 27%, 31% and 21%, or with signs −23%, −31% and −19% (mark 20%). That misses.", "1/ε of rutile, titanates and BaZrO₃ under 50 K, in r²SCAN+rVV10, PBEsol and the LDA: 6 values are off by a mean 32%, 49% and 31%, or with signs −27%, −49% and −2.7% (mark 20%). That misses.", "1/ε between undoped oxides or their axes, in r²SCAN+rVV10, PBEsol and the LDA: 20 changes are off by 23%, 24% and 26% of their mean size (mark 50%); the sign is right in 20, 20 and 20 of 20 (mark 80%). That passes. Scored again afterwards, with each polar cell's own permittivity: 20 changes are off by 24%, 26% and 26% of their mean size; the sign is right in 20, 19 and 20 of 20.", "1/ε with doping or alloying, in rutile, perovskites and MgO, where Al in rutile has only a sign, in r²SCAN+rVV10, PBEsol and the LDA: 7 changes are off by 132%, 122% and 136% of their mean size (mark 50%); the sign is right in 8, 5 and 7 of 10 (mark 80%). That misses. Scored again afterwards, with each polar cell's own permittivity: 7 changes are off by 62%, 72% and 63% of their mean size; the sign is right in 8, 6 and 7 of 10.", "SrTiO₃'s permittivity between ±1 MV/cm at room temperature, from a fit that is probably extrapolated, and which of two directions in rutile a field lowers more, in r²SCAN+rVV10, PBEsol and the LDA: 1 value is off by 39%, 54% and 17%, or with signs 39%, 54% and 17% (mark 30%); the sign is right in 1, 1 and 1 of 1 (mark 100%). That misses.", "Undoped oxides' soft modes at room temperature, in r²SCAN+rVV10, PBEsol and the LDA: 11 values are off by a mean 17%, 27% and 15%, or with signs −14%, −27% and −9% (mark 15%). That misses.", "Undoped oxides' lattice constants at room temperature, in r²SCAN+rVV10, PBEsol and the LDA: 12 values are off by a mean 0.2%, 0.3% and 1.2%, or with signs −0.2%, −0.3% and −1.2% (mark 0.5%). That passes.", "Undoped oxides' optical permittivity, which for the first method is PBEsol's on its structure, in r²SCAN+rVV10, PBEsol and the LDA: 7 values are off by a mean 15%, 16% and 15%, or with signs 15%, 16% and 15% (mark 10%). That misses.", "Undoped oxides' gaps, mostly optical ones, in HSE06, the dielectric-dependent hybrid, r²SCAN+rVV10, PBEsol and the LDA: 18 values are off by a mean 8%, 6%, 29%, 42% and 40%, or with signs −2.6%, 3.0%, −29%, −42% and −40% (mark 10%); 11 changes are off by 38%, 20%, 38%, 48% and 43% of their mean size (mark 50%); the sign is right in 10, 11, 10, 9 and 10 of 11 (mark 80%). That passes.", "Undoped rutile TiO₂ is much too soft here. Its permittivity in r²SCAN+rVV10 is about 270 along a and 440 along c, against a measured 90 and 167 at room temperature, and 115 and 251 at 4 K (Samara and Peercy). So it probably turns polar too readily with strain or dopants. In PBEsol even the stress-free crystal distorts, by its vibration at (½, ½, ¼), which the real one doesn't.", "A ferroelectric cell's permittivity is that of one frozen domain. So a dopant or strain that makes it more polar can lower it here, and yet raise it at room temperature, by bringing the Curie point nearer. No such permittivity has a check against measurements.", "A finer k-mesh moved a soft mode's force constant by up to 0.1 eV/Å² in rutile, anatase and SrTiO₃, which is about 3% of a permittivity of 100, and 30% of one of 1,000. Equivalent axes can differ by as much. Four cases were repeated whole on finer meshes, which moved their gaps by under 1%.", "In the first 63 repeats in Quantum ESPRESSO, with other potentials, PBEsol's 1/ε differed by a median 3%. Soft crystals differed more: KTaO₃'s permittivity was about 330 here and 2,500 there, and BaO's 109 and 75.", "A doped cell is one arrangement, and not an average over them. So the arrangement, and the cell's shape, can decide the sign of a change, and of a trend with the share.", "The learned potential slightly favours polar forms. Of the first 135 cells that were searched again from another seed, two ended lower, by 1 and 4 meV per formula unit. "], "doubts": ["Some of these results are doubtful; see the notes after them."], "mean_static_permittivity": {"PBEsol": 68.2, "LDA": 55.3}, "principal_static_permittivities": {"PBEsol": [23.1, 50.5, 131], "LDA": [25.0, 56.2, 84.5]}, "along each form's most polarisable axis (b in r²SCAN+rVV10 and PBEsol, by PBEsol's values; c in the LDA)": {"static_permittivity's_numerical_range": {"PBEsol": [49.0, "no upper bound"], "LDA": [76.2, 89.8]}, "permittivity_between_fields_of_±1_MV_per_cm": {"PBEsol": 55.0, "LDA": 129}, "polarisation_gained_in_each_field_uC_per_cm2": {"PBEsol": [4.85, 4.72], "LDA": [5.71, 16.88]}, "energy_stored_in_each_field_J_per_cm3": {"PBEsol": [2.22, 2.16], "LDA": [2.66, 8.53]}}, "its_share_of_the_ions'_permittivity": {"PBEsol": [0.5, 0.5, 0.15], "LDA": [0.08, 0.16, 0.17]}, "the_cell's_lowest_and_highest_optical_vibration_per_cm": {"PBEsol": [12, 832]}, "gap_eV": {"PBEsol": 2.0, "LDA": 1.99, "HSE06": 3.62, "dielectric-dependent hybrid": 3.55}, "dielectric-dependent_hybrid's_share_of_exact_exchange": 0.165, "space_group": {"r²SCAN+rVV10": "Pm, whose arrangement is itself polar", "PBEsol": "Pm, whose arrangement is itself polar", "LDA": "P1, with a polar distortion"}, "a_b_c_A": {"PBEsol": [4.688, 4.688, 3.063], "LDA": [4.603, 4.619, 3.046]}, "angles_deg": {"PBEsol": [90.1, 89.9, 94.2], "LDA": [90.1, 89.8, 93.7]}, "volume_per_formula_unit_A3": {"PBEsol": 33.57, "LDA": 32.31}, "polarisation_of_the_ions'_shifts_by_formal_charges_uC_per_cm2": {"PBEsol": 8.8, "LDA": 9.0}, "saddles_that_it_left": {"LDA": ["Pm, with a vibration of 33i per cm, for a gain of 2.95 meV per formula unit"]}, "changes": {"from": "rutile TiO₂, stress-free", "1000 over the mean static permittivity": {"PBEsol": 12.6, "LDA": 14.0, "methods_agree_on_the_sign": "yes"}, "the gap, in eV": {"PBEsol": 0.13, "LDA": 0.15, "HSE06": 0.22, "dielectric-dependent hybrid": 0.55, "methods_agree_on_the_sign": "yes"}}, "notes_on_the_results": {"doubts": ["The rutile cell ends in another form in the LDA than in r²SCAN+rVV10 and PBEsol, so their values are for different structures, in which some distances differ by about 0.7 Å or more, even at one volume.", "The rutile cell is partly rebuilt, since in the LDA its framework has 1 bond that the ideal phase lacks.", "In r²SCAN+rVV10 and PBEsol a vibration that carries a dipole is so soft that the static permittivity along each form's most polarisable axis (b in r²SCAN+rVV10 and PBEsol, by PBEsol's values; c in the LDA) is uncertain by more than 20%.", "In the LDA a field of 1 MV/cm polarises it over 50% more than its static permittivity would, so it's probably driven into or near another form, and may not come back.", "In r²SCAN+rVV10, PBEsol and the LDA the cell is polar, so its permittivity may be a frozen ferroelectric's, and far from that at room temperature.", "In r²SCAN+rVV10 and PBEsol a vibration is so flat that the space group, and the directions of any tilts or polarisation, aren't settled."]}, "run_times": ["a search with the learned potential PET-MAD, 3 runs (35 atoms): 133 to 386 s each on 16 vCPUs (AMD EPYC, Intel Xeon).", "a search with the learned potential PET-MAD, 3 runs (35 atoms): 271 to 323 s each on 32 vCPUs (AMD EPYC).", "PBEsol relaxation in VASP, 17 runs (35 atoms): 183 to 867 s each on 32 vCPUs (AMD EPYC, Intel Xeon).", "PBEsol forces on displaced atoms in VASP, 40 runs (35 atoms): 1,043 to 4,851 s each on 32 vCPUs (AMD EPYC, Intel Xeon).", "r²SCAN+rVV10 relaxation in VASP, 12 runs (35 atoms): 873 to 1,758 s each on 32 vCPUs (AMD EPYC, Intel Xeon).", "PBEsol permittivity and Born charges by perturbation theory in VASP, 4 runs (35 atoms): 1,340 to 3,462 s each on 32 vCPUs (AMD EPYC, Intel Xeon).", "r²SCAN+rVV10 forces on displaced atoms in VASP, 27 runs (35 atoms): 406 to 2,463 s each on 32 vCPUs (AMD EPYC, Intel Xeon).", "LDA relaxation in VASP, 8 runs (35 atoms): 263 to 1,309 s each on 32 vCPUs (AMD EPYC, Intel Xeon).", "LDA forces on displaced atoms in VASP, 24 runs (35 atoms): 140 to 3,177 s each on 32 vCPUs (AMD EPYC, Intel Xeon).", "r²SCAN+rVV10 relaxation under constant forces in VASP, 4 runs (35 atoms): 1,151 to 1,568 s each on 32 vCPUs (AMD EPYC, Intel Xeon).", "r²SCAN+rVV10 levels on a fine mesh in VASP (35 atoms): 610 s on 32 vCPUs (AMD EPYC).", "PBEsol relaxation under constant forces in VASP, 2 runs (35 atoms): 486 to 546 s each on 32 vCPUs (AMD EPYC).", "PBEsol levels on a fine mesh in VASP, 5 runs (35 atoms): 269 to 480 s each on 32 vCPUs (AMD EPYC, Intel Xeon).", "LDA permittivity and Born charges by perturbation theory in VASP (35 atoms): 1,761 s on 32 vCPUs (AMD EPYC).", "LDA relaxation under constant forces in VASP, 2 runs (35 atoms): 248 to 743 s each on 32 vCPUs (Intel Xeon).", "LDA levels on a fine mesh in VASP (35 atoms): 244 s on 32 vCPUs (Intel Xeon).", "HSE06 single point in VASP, 4 runs (35 atoms): 713 to 3,932 s each on 32 vCPUs (AMD EPYC, Intel Xeon).", "dielectric-dependent hybrid single point in VASP (35 atoms): 1,674 s on 32 vCPUs (AMD EPYC)."]}